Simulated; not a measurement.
{"formula": "BaLa2S4", "space_group": "Pnma", "property": "infrared spectrum", "method": {"name": "r²SCAN+rVV10, from the harmonic vibrations at Γ and the Born charges, with the response to a field in r²SCAN", "program": "dft", "known_error": "In our tests of r²SCAN on 200 measured infrared and Raman lines of 41 crystals, half of the frequencies were within 1.6% and nine in ten within 7%, soft ones worst, but no intensity was compared with a measurement."}, "notes": ["By symmetry, the optical modes are 14Ag + 7B1g + 14B2g + 7B3g, seen in Raman spectra alone; 13B1u + 6B2u + 13B3u, seen in infrared spectra alone; and 7Au, seen in neither.", "Only a few kinds of bond are examined in naming a mode's motion, so it may also stretch others.", "The lines are at their harmonic, transverse frequencies. Stability away from Γ wasn't calculated. Intensities are areas, averaged over directions and for a mole of the formula as it's written. A relative one has the largest as 100, and is null where symmetry forbids the line. Brackets give the direction of the field that is absorbed. Only the main shares of the kinetic energy are given.", "The remaining notes are on the crystal's structure and ground state.", "The gap in r²SCAN+rVV10 is typically 20 to 30% too narrow, by our tests."], "caution": "Some of these results are doubtful; see the notes after them.", "values": {"infrared_active_lines": 32, "strongest_line_cm-1": 188, "its_intensity_km_per_mol": 789, "total_intensity_km_per_mol": 3461, "highest_polar_longitudinal_frequency_cm-1": 311, "lines": [{"frequency_cm-1": 44, "symmetry": "Ag", "relative_intensity": null, "raman_active": true, "kinetic_energy": "La 52%, Ba 30%, S 18%"}, {"frequency_cm-1": 49, "symmetry": "B1u (∥ c)", "relative_intensity": 0, "raman_active": false, "kinetic_energy": "La 51%, Ba 34%, S 15%"}, {"frequency_cm-1": 49, "symmetry": "B3u (∥ a)", "relative_intensity": 2, "raman_active": false, "kinetic_energy": "La 72%, S 23%"}, {"frequency_cm-1": 53, "symmetry": "B1g", "relative_intensity": null, "raman_active": true, "kinetic_energy": "La 46%, Ba 39%, S 15%"}, {"frequency_cm-1": 56, "symmetry": "Au", "relative_intensity": null, "raman_active": false, "kinetic_energy": "La 76%, S 19%"}, {"frequency_cm-1": 62, "symmetry": "Au", "relative_intensity": null, "raman_active": false, "kinetic_energy": "La 69%, Ba 16%, S 15%"}, {"frequency_cm-1": 62, "symmetry": "B2g", "relative_intensity": null, "raman_active": true, "kinetic_energy": "Ba 51%, La 42%"}, {"frequency_cm-1": 63, "symmetry": "B3u (∥ a)", "relative_intensity": 0, "raman_active": false, "kinetic_energy": "Ba 48%, La 38%"}, {"frequency_cm-1": 66, "symmetry": "B3g", "relative_intensity": null, "raman_active": true, "kinetic_energy": "Ba 63%, La 29%"}, {"frequency_cm-1": 67, "symmetry": "Ag", "relative_intensity": null, "raman_active": true, "kinetic_energy": "Ba 71%, La 21%"}, {"frequency_cm-1": 69, "symmetry": "B1u (∥ c)", "relative_intensity": 0, "raman_active": false, "kinetic_energy": "La 69%, S 20%"}, {"frequency_cm-1": 69, "symmetry": "B2u (∥ b)", "relative_intensity": 0, "raman_active": false, "kinetic_energy": "La 76%"}, {"frequency_cm-1": 71, "symmetry": "Au", "relative_intensity": null, "raman_active": false, "kinetic_energy": "Ba 75%, La 21%"}, {"frequency_cm-1": 76, "symmetry": "B3g", "relative_intensity": null, "raman_active": true, "kinetic_energy": "La 70%, Ba 19%"}, {"frequency_cm-1": 77, "symmetry": "B3g", "relative_intensity": null, "raman_active": true, "kinetic_energy": "La 76%, Ba 15%"}, {"frequency_cm-1": 77, "symmetry": "B1g", "relative_intensity": null, "raman_active": true, "kinetic_energy": "Ba 51%, La 41%"}, {"frequency_cm-1": 80, "symmetry": "B2g", "relative_intensity": null, "raman_active": true, "kinetic_energy": "La 47%, Ba 45%"}, {"frequency_cm-1": 82, "symmetry": "Ag", "relative_intensity": null, "raman_active": true, "kinetic_energy": "La 58%, Ba 33%"}, {"frequency_cm-1": 82, "symmetry": "B2u (∥ b)", "relative_intensity": 0, "raman_active": false, "kinetic_energy": "Ba 60%, La 39%"}, {"frequency_cm-1": 83, "symmetry": "B1g", "relative_intensity": null, "raman_active": true, "kinetic_energy": "La 87%"}, {"frequency_cm-1": 87, "symmetry": "B2g", "relative_intensity": null, "raman_active": true, "kinetic_energy": "La 56%, Ba 29%, S 16%"}, {"frequency_cm-1": 94, "symmetry": "B3u (∥ a)", "relative_intensity": 0, "raman_active": false, "kinetic_energy": "La 63%, Ba 19%, S 18%"}, {"frequency_cm-1": 94, "symmetry": "B1u (∥ c)", "relative_intensity": 4, "raman_active": false, "kinetic_energy": "La 73%, S 20%"}, {"frequency_cm-1": 103, "symmetry": "B1u (∥ c)", "relative_intensity": 6, "raman_active": false, "kinetic_energy": "Ba 65%, La 24%"}, {"frequency_cm-1": 104, "symmetry": "Ag", "relative_intensity": null, "raman_active": true, "kinetic_energy": "La 86%"}, {"frequency_cm-1": 106, "symmetry": "B3u (∥ a)", "relative_intensity": 7, "raman_active": false, "kinetic_energy": "Ba 57%, La 31%"}, {"frequency_cm-1": 112, "symmetry": "B2g", "relative_intensity": null, "raman_active": true, "kinetic_energy": "Ba 43%, La 39%, S 18%"}, {"frequency_cm-1": 115, "symmetry": "Ag", "relative_intensity": null, "raman_active": true, "kinetic_energy": "La 39%, S 34%, Ba 26%"}, {"frequency_cm-1": 117, "symmetry": "B2g", "relative_intensity": null, "raman_active": true, "kinetic_energy": "La 80%, S 16%"}, {"frequency_cm-1": 120, "symmetry": "B3u (∥ a)", "relative_intensity": 6, "raman_active": false, "kinetic_energy": "La 45%, Ba 36%, S 19%"}, {"frequency_cm-1": 125, "symmetry": "B1u (∥ c)", "relative_intensity": 0, "raman_active": false, "kinetic_energy": "Ba 51%, La 37%"}, {"frequency_cm-1": 135, "symmetry": "B2g", "relative_intensity": null, "raman_active": true, "kinetic_energy": "La 68%, S 21%"}, {"frequency_cm-1": 141, "symmetry": "B3u (∥ a)", "relative_intensity": 6, "raman_active": false, "kinetic_energy": "S 84%"}, {"frequency_cm-1": 141, "symmetry": "B2g", "relative_intensity": null, "raman_active": true, "kinetic_energy": "S 77%"}, {"frequency_cm-1": 142, "symmetry": "B1u (∥ c)", "relative_intensity": 0, "raman_active": false, "kinetic_energy": "S 95%"}, {"frequency_cm-1": 147, "symmetry": "Ag", "relative_intensity": null, "raman_active": true, "kinetic_energy": "S 54%, La 25%, Ba 21%"}, {"frequency_cm-1": 148, "symmetry": "Ag", "relative_intensity": null, "raman_active": true, "kinetic_energy": "La 47%, S 40%"}, {"frequency_cm-1": 159, "symmetry": "Au", "relative_intensity": null, "raman_active": false, "kinetic_energy": "S 89%", "motion": "stretches La–S"}, {"frequency_cm-1": 160, "symmetry": "B2u (∥ b)", "relative_intensity": 44, "raman_active": false, "kinetic_energy": "S 89%", "motion": "stretches La–S"}, {"frequency_cm-1": 165, "symmetry": "B1g", "relative_intensity": null, "raman_active": true, "kinetic_energy": "S 93%", "motion": "stretches La–S"}, {"frequency_cm-1": 165, "symmetry": "B3g", "relative_intensity": null, "raman_active": true, "kinetic_energy": "S 94%", "motion": "stretches La–S"}, {"frequency_cm-1": 174, "symmetry": "Ag", "relative_intensity": null, "raman_active": true, "kinetic_energy": "S 79%, La 21%", "motion": "stretches La–S"}, {"frequency_cm-1": 175, "symmetry": "B3u (∥ a)", "relative_intensity": 84, "raman_active": false, "kinetic_energy": "S 80%, La 17%", "motion": "stretches La–S"}, {"frequency_cm-1": 175, "symmetry": "B1u (∥ c)", "relative_intensity": 6, "raman_active": false, "kinetic_energy": "S 78%, La 22%", "motion": "stretches La–S"}, {"frequency_cm-1": 182, "symmetry": "B2g", "relative_intensity": null, "raman_active": true, "kinetic_energy": "S 87%", "motion": "stretches La–S"}, {"frequency_cm-1": 185, "symmetry": "Ag", "relative_intensity": null, "raman_active": true, "kinetic_energy": "S 93%", "motion": "stretches La–S"}, {"frequency_cm-1": 186, "symmetry": "B2g", "relative_intensity": null, "raman_active": true, "kinetic_energy": "S 98%", "motion": "stretches La–S"}, {"frequency_cm-1": 186, "symmetry": "B2u (∥ b)", "relative_intensity": 71, "raman_active": false, "kinetic_energy": "S 87%", "motion": "stretches La–S"}, {"frequency_cm-1": 187, "symmetry": "Au", "relative_intensity": null, "raman_active": false, "kinetic_energy": "S 88%", "motion": "stretches La–S"}, {"frequency_cm-1": 188, "symmetry": "B1u (∥ c)", "relative_intensity": 100, "raman_active": false, "kinetic_energy": "S 71%, La 28%", "motion": "stretches La–S"}, {"frequency_cm-1": 190, "symmetry": "B3u (∥ a)", "relative_intensity": 0, "raman_active": false, "kinetic_energy": "S 79%, La 21%", "motion": "stretches La–S"}, {"frequency_cm-1": 200, "symmetry": "B1g", "relative_intensity": null, "raman_active": true, "kinetic_energy": "S 87%", "motion": "stretches La–S"}, {"frequency_cm-1": 200, "symmetry": "B3g", "relative_intensity": null, "raman_active": true, "kinetic_energy": "S 90%", "motion": "stretches La–S"}, {"frequency_cm-1": 201, "symmetry": "B3u (∥ a)", "relative_intensity": 1, "raman_active": false, "kinetic_energy": "S 86%", "motion": "stretches La–S"}, {"frequency_cm-1": 203, "symmetry": "B2u (∥ b)", "relative_intensity": 36, "raman_active": false, "kinetic_energy": "S 94%", "motion": "stretches La–S"}, {"frequency_cm-1": 204, "symmetry": "Au", "relative_intensity": null, "raman_active": false, "kinetic_energy": "S 93%", "motion": "stretches La–S"}, {"frequency_cm-1": 211, "symmetry": "B1u (∥ c)", "relative_intensity": 10, "raman_active": false, "kinetic_energy": "S 83%, La 17%", "motion": "stretches La–S"}, {"frequency_cm-1": 211, "symmetry": "B1g", "relative_intensity": null, "raman_active": true, "kinetic_energy": "S 100%", "motion": "stretches La–S"}, {"frequency_cm-1": 212, "symmetry": "B3g", "relative_intensity": null, "raman_active": true, "kinetic_energy": "S 98%", "motion": "stretches La–S"}, {"frequency_cm-1": 216, "symmetry": "Ag", "relative_intensity": null, "raman_active": true, "kinetic_energy": "S 78%, La 22%", "motion": "stretches La–S"}, {"frequency_cm-1": 222, "symmetry": "B2g", "relative_intensity": null, "raman_active": true, "kinetic_energy": "S 94%", "motion": "stretches La–S"}, {"frequency_cm-1": 229, "symmetry": "Ag", "relative_intensity": null, "raman_active": true, "kinetic_energy": "S 90%", "motion": "stretches La–S"}, {"frequency_cm-1": 230, "symmetry": "Au", "relative_intensity": null, "raman_active": false, "kinetic_energy": "S 92%", "motion": "stretches La–S"}, {"frequency_cm-1": 230, "symmetry": "B3g", "relative_intensity": null, "raman_active": true, "kinetic_energy": "S 91%", "motion": "stretches La–S"}, {"frequency_cm-1": 231, "symmetry": "B2u (∥ b)", "relative_intensity": 7, "raman_active": false, "kinetic_energy": "S 92%", "motion": "stretches La–S"}, {"frequency_cm-1": 231, "symmetry": "B1g", "relative_intensity": null, "raman_active": true, "kinetic_energy": "S 91%", "motion": "stretches La–S"}, {"frequency_cm-1": 234, "symmetry": "Ag", "relative_intensity": null, "raman_active": true, "kinetic_energy": "S 96%", "motion": "stretches La–S"}, {"frequency_cm-1": 235, "symmetry": "B3u (∥ a)", "relative_intensity": 29, "raman_active": false, "kinetic_energy": "S 93%", "motion": "stretches La–S"}, {"frequency_cm-1": 236, "symmetry": "B1u (∥ c)", "relative_intensity": 10, "raman_active": false, "kinetic_energy": "S 95%", "motion": "stretches La–S"}, {"frequency_cm-1": 237, "symmetry": "B2g", "relative_intensity": null, "raman_active": true, "kinetic_energy": "S 97%", "motion": "stretches La–S"}, {"frequency_cm-1": 246, "symmetry": "B1u (∥ c)", "relative_intensity": 0, "raman_active": false, "kinetic_energy": "S 90%"}, {"frequency_cm-1": 250, "symmetry": "Ag", "relative_intensity": null, "raman_active": true, "kinetic_energy": "S 98%"}, {"frequency_cm-1": 258, "symmetry": "B2g", "relative_intensity": null, "raman_active": true, "kinetic_energy": "S 83%, La 17%", "motion": "stretches La–S"}, {"frequency_cm-1": 260, "symmetry": "B3u (∥ a)", "relative_intensity": 0, "raman_active": false, "kinetic_energy": "S 90%", "motion": "stretches La–S"}, {"frequency_cm-1": 274, "symmetry": "B1u (∥ c)", "relative_intensity": 4, "raman_active": false, "kinetic_energy": "S 97%", "motion": "stretches La–S"}, {"frequency_cm-1": 275, "symmetry": "B3u (∥ a)", "relative_intensity": 1, "raman_active": false, "kinetic_energy": "S 86%", "motion": "stretches La–S"}, {"frequency_cm-1": 287, "symmetry": "B2g", "relative_intensity": null, "raman_active": true, "kinetic_energy": "S 90%", "motion": "stretches La–S"}, {"frequency_cm-1": 299, "symmetry": "B3u (∥ a)", "relative_intensity": 0, "raman_active": false, "kinetic_energy": "S 93%", "motion": "stretches La–S"}, {"frequency_cm-1": 302, "symmetry": "Ag", "relative_intensity": null, "raman_active": true, "kinetic_energy": "S 93%", "motion": "stretches La–S"}, {"frequency_cm-1": 303, "symmetry": "B2g", "relative_intensity": null, "raman_active": true, "kinetic_energy": "S 89%", "motion": "stretches La–S"}, {"frequency_cm-1": 304, "symmetry": "B1u (∥ c)", "relative_intensity": 1, "raman_active": false, "kinetic_energy": "S 89%", "motion": "stretches La–S"}]}, "structure": {"cell": {"a": 11.976, "b": 4.318, "c": 14.998}, "sites": [["Ba", "4c", 0.236, 0.25, 0.1559], ["La", "4c", 0.3951, 0.25, 0.3995], ["La", "4c", 0.4379, 0.25, 0.8888], ["S", "4c", -0.0037, 0.25, 0.2815], ["S", "4c", 0.1503, 0.25, 0.5085], ["S", "4c", 0.2253, 0.25, 0.8116], ["S", "4c", 0.4406, 0.25, 0.5855]], "relaxed_in": "r²SCAN+rVV10", "starting_structure": "a calculated one from the Alexandria database"}, "ground_state": {"method": "r²SCAN+rVV10", "program": "dft", "energy_above_hull_meV_per_atom": 0, "magnetic_order": "none"}, "notes_on_the_results": {"notes": ["The second strongest line, at 175 cm⁻¹, is 84% as strong as the strongest, so a small error could make them change places.", "The Born charges, as means over directions and each element's atoms, are 2.68 for Ba, 3.99 for La and −2.66 for S. A line's dipole needn't follow from the mean Born charges, since their principal values run from −3.37 to −1.96 for S."]}, "run_times": {"this_property": ["r²SCAN+rVV10 finite-difference Γ-point phonons with their ground state (28 atoms, 20 k-points): 4.0 min on 16 vCPUs (AMD EPYC).", "r²SCAN DFPT permittivity and Born charges with their ground state (28 atoms, 20 k-points, further k-points of its own for the field's response): 55 s on 16 vCPUs (AMD EPYC).", "Together these used 79 vCPU-minutes."]}}